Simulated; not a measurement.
{"formula": "Sr2AuZn3Sn4", "space_group": "P-4m2", "property": "Mössbauer parameters", "of": {"nucleus": "119Sn"}, "method": {"name": "r²SCAN", "program": "dft", "known_error": "In our tests its isomer shifts missed 27 measured ones by 0.12 mm/s on average, and its splittings were typically a quarter off, and too large for tin(II)."}, "notes": ["The parameters are for atoms at rest. The splitting has the sign of eQVzz, for the excited nucleus's tabulated quadrupole moment Q of −132 mb (Stone, IAEA, INDC(NDS)-0833, 2021). A site's number counts its element's sites in the structure's order.", "The isomer shift is against CaSnO₃ or SnO₂, from the density at the nucleus by a straight line that is fitted to measured shifts. How well it ranks similar crystals hasn't been tested.", "Spin–orbit coupling is left out, which can move the gradients at and beside Au and Sn. In our tests it moved some heavy elements' by next to nothing, and Bi's in Bi₂Se₃ by over half.", "Where the asymmetry is near 1, the signs and Vzz's axis say little.", "The remaining notes are on the crystal's structure and ground state.", "r²SCAN puts grey tin, the reference for Sn, about 0.1 eV per atom too far below white tin, the metal (against the real difference in Mehl et al., arXiv:2010.07168). So a metal's formation energy can be about 0.1 eV too high for each Sn atom, as our fit to measured intermetallics also finds, with a wide scatter. That changes its energy above the hull only where elemental Sn is a competing phase."], "structure": {"cell": {"a": 4.668, "c": 11.265}, "sites": [["Sr", "2g", 0, 0.5, 0.2405], ["Au", "1a", 0, 0, 0], ["Zn", "1b", 0.5, 0.5, 0], ["Zn", "2g", 0, 0.5, 0.6362], ["Sn", "1c", 0.5, 0.5, 0.5], ["Sn", "1d", 0, 0, 0.5], ["Sn", "2g", 0, 0.5, 0.8682]], "relaxed_in": "r²SCAN", "starting_structure": "a calculated one from the Alexandria database"}, "values": {"sites": {"Sn1": {"isomer_shift_mm_per_s": 2.3, "quadrupole_splitting_mm_per_s": 1.42, "Vzz_1e21_V_per_m2": -17.1, "asymmetry": 0, "Vzz_axis": "along c"}, "Sn2": {"isomer_shift_mm_per_s": 2.31, "quadrupole_splitting_mm_per_s": 1.43, "Vzz_1e21_V_per_m2": -17.3, "asymmetry": 0, "Vzz_axis": "along c"}, "Sn3": {"isomer_shift_mm_per_s": 1.79, "quadrupole_splitting_mm_per_s": 0.2, "Vzz_1e21_V_per_m2": -2.23, "asymmetry": 0.82, "Vzz_axis": "along c (towards a neighbouring Zn)"}}, "mean_isomer_shift_mm_per_s": 2.05}, "ground_state": {"method": "r²SCAN", "program": "dft", "energy_above_hull_meV_per_atom": 19, "magnetic_order": "none"}, "notes_on_the_results": {"notes": ["At Sn3, a coarser mesh of k-points changes the quadrupole splitting by 0.01 mm/s.", "By Löwdin's projections, Sn1's valence shell holds 1.61 s and 3.11 p electrons, of which the p orbital along the axis of Vzz holds 1.24 electrons, and the two across it 0.93 each on average; Sn2's valence shell holds 1.61 s and 3.10 p electrons, of which the p orbital along the axis of Vzz holds 1.24 electrons, and the two across it 0.93 each on average; Sn3's valence shell holds 1.49 s and 3.46 p electrons, of which the p orbital along the axis of Vzz holds 1.18 electrons, and the two across it 1.14 each on average. These counts move charge from anions to cations, so they compare only between sites with like neighbours, and to about 0.03 electron. They can explain a change of tens of percent in a gradient, but no smaller one. In a few test crystals an s electron was worth about +3.6 mm/s of shift, and a p electron −0.4."]}, "run_times": {"this_property": ["r²SCAN single point with electric field gradients, 2 runs (10 atoms): 18 s (1,620 k-points) and 18 s (768 k-points) on 16 vCPUs.", "r²SCAN single point (10 atoms, 384 k-points): 35 s on 4 vCPUs (AMD EPYC).", "Together these used 12 vCPU-minutes."]}}